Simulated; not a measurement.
{"formula": "ZrPd15Bi4", "space_group": "P4/mmm", "property": "plasma frequency and Fermi velocity", "method": {"name": "r²SCAN", "program": "The DFT code and BoltzTraP2 26.3.1", "known_error": "In our tests on 28 metals, its plasma frequencies missed the measured ones by 13% in the median and were mostly too high, most of all in the magnets Fe and FeSn, at 1.7 and 2.6 times the measured."}, "notes": ["BoltzTraP2 interpolated the bands from 2760 irreducible k-points. The sums over the Fermi surface are at 300 K, without spin–orbit coupling. The plasma frequency is Drude's, unscreened. All electrons are taken to have one mean free path λ, which isn't calculated. Correlations that make electrons heavier are left out."], "structure": {"cell": {"a": 4.073, "c": 20.513}, "sites": [["Zr", "1a", 0, 0, 0], ["Pd", "1c", 0.5, 0.5, 0], ["Pd", "2e", 0, 0.5, 0.5], ["Pd", "2h", 0.5, 0.5, 0.1958], ["Pd", "2h", 0.5, 0.5, 0.3981], ["Pd", "4i", 0, 0.5, 0.0936], ["Pd", "4i", 0, 0.5, 0.2975], ["Bi", "2g", 0, 0, 0.1981], ["Bi", "2g", 0, 0, 0.3991]], "relaxed_in": "r²SCAN", "starting_structure": "a calculated one from the Alexandria database"}, "values": {"plasma_frequency_eV": 3.11, "rms_fermi_velocity_1e5_m_per_s": 2.74, "resistivity_times_mean_free_path_1e-16_ohm_m2": 16.9, "lowest_plasma_frequency_eV": 2.39, "highest_plasma_frequency_eV": 3.41, "resistivity_times_mean_free_path_along_best_axis_1e-16_ohm_m2": 14.1, "resistivity_times_mean_free_path_along_worst_axis_1e-16_ohm_m2": 28.4}, "ground_state": {"method": "r²SCAN", "program": "dft", "energy_above_hull_meV_per_atom": 28, "magnetic_order": "none"}, "notes_on_the_results": {"notes": ["The plasma frequency is 3.41 eV in the ab plane and 2.39 along c, with a root mean square of 3.11. On their own k-mesh, these sums have 0.84 states per eV and atom at the Fermi level.", "The resistivity times λ is 14.1 × 10⁻¹⁶ Ω m² in the ab plane and 28.4 along c, with a harmonic mean of 16.9."]}, "run_times": {"this_property": ["r²SCAN single point with band energies, 18 runs (20 atoms, 128 k-points): from 14 s (bands at 40 k-points) to 2.3 min (bands at 320 k-points) on 16 vCPUs, summing to 21 min.", "BoltzTraP2, band interpolation and Boltzmann transport, 6 runs (20 atoms, 11 bands): from 3 s (40 irreducible k-points) to 56 s (2,760 irreducible k-points) on 4 vCPUs (Intel Xeon), summing to 81 s.", "Together these used 5.6 vCPU-hours."]}}